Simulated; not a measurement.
{"material": "amorphous SiO₂/largely crystalline HfO₂ with an oxide layer of 50% Ti and 50% U", "family": "dipole layers between amorphous silica and largely crystalline hafnia", "design": {"dopant": "U", "codopant": "Ti", "share": 50}, "added_cations_1e14_per_cm2": {"Ti": 3.63, "U": 3.63}, "method": "Learned potentials made this structure. NEP89 quenched the two films, and PET-MAD relaxed them, and then, with every mass set to 25 u, melted the middle of the stack at 5000 K, held it at 3200 K for 4.5 ps, cooled it to 1400 K in 9 ps and then to 100 K, and relaxed it. r²SCAN at 500 eV (PAW, Γ point, dipole correction) then relaxed it for up to 12 steps, towards 0.12 eV/Å. Atoms tagged 0 stayed where the potentials put them, and those tagged 2 moved as one body. The undoped stacks' and crystalline oxides' values were calculated beforehand in the DFT code, with the same PAW files. A threshold shift is the vacuum step of a blank, which is the same stack with a layer of HfO₂, less this stack's.", "check_against_measurements": "This method missed its check: for six elements, differences between mean shifts were 0.32 V off, where 0.25 was allowed and predicting no change gives 0.44. That supports a large change's direction, and not its size. The other quantities are unchecked. Measured with Ti alone, in other stacks: about +0.25 V for 1 nm of its oxide (Maeng et al., Applied Physics Letters 96, 082905, 2010). No measured shift was compared for U.", "limits": "There is no silicon channel, gate metal or fixed charge, and the layer was put at the interface by hand. The potentials have no explicit long-range electrostatics. PET-MAD's energies favour large dipoles more than r²SCAN's do, so it probably exaggerates differences between layers. The slab's free faces can set its gap. The melt's height is fixed by an assumed volume for each oxide, which the added thickness mostly repeats.", "note": "This is one small glass. Its step scatters from glass to glass by 0.6 to 1.2 V, depending on the layer, so only the mean of many is a prediction. A state's shares are as the DFT code divides it among the atoms, and another division would give other shares.", "zero_of_the_shifts": "The blank only adds HfO₂ to HfO₂, which should shift nothing, yet its vacuum step lies 0.26 ± 0.05 V from that of the stack with no layer, for an unknown cause. So the zero of these shifts is unsure by about that much, and those from the blank were mostly more negative than the measured ones. This layer's mean shift is negative from the blank and positive from the stack with no layer, so the calculation doesn't show which way it moves a threshold.", "threshold_shift_of_all_cells_V": {"mean": -0.193, "standard_error": 0.068, "cells": 116, "mean_from_the_stack_with_no_layer": 0.072}, "r2SCAN": {"vacuum_step_hafnia_less_silica_eV": -0.887, "slab_gap_eV": 1.493, "highest_filled_state_shares": {"Si": 0.0, "O": 0.95, "Hf": 0.05, "U": 0.0, "Ti": 0.0}, "lowest_empty_state_shares": {"Si": 0.0, "O": 0.09, "Hf": 0.0, "U": 0.9, "Ti": 0.0}, "threshold_shift_V": -1.255, "largest_force_left_eV_per_angstrom": 0.319, "dopants": {"Ti": {"effective_coordination_number": 4.8, "oxygen_bond_angstrom": 1.9, "share_of_its_oxygens_on_Si": 0.25, "share_of_its_oxygens_on_Hf": 0.6}, "U": {"effective_coordination_number": 4.81, "oxygen_bond_angstrom": 2.03, "share_of_its_oxygens_on_Si": 0.38, "share_of_its_oxygens_on_Hf": 0.43}}, "Si_O_Si_bridges": 41, "oxygens_on_one_Si": 14, "O_O_bonds": 0}, "structure_from_the_learned_potentials": {"cell_angstrom": [10.5, 10.5, 30.0], "elements": "Si Si O O O Si O Si Si O O Si O O Si O O O O O O Si O O Si Si Si Si O O O Si O O O O Si O Si O O O O O Si O O O Si O O Si O Si O O Si O O O Si O Si O O O O O Si O Si O Hf O Hf O O O O O O O O O Hf Hf Hf Hf O O O O O O O Hf Hf Hf O O O O O Hf Hf O O O O Hf O Hf O O O Hf O Hf Hf O Hf O O Hf O O O O Hf Hf Hf O Hf O O O O O Hf O Hf O O O O O O O O O U O Ti Ti O Ti U O O O O Ti O O O O O O O U O U", "tags": "1101001110111000010010110100001001100010000000110111110001011111001110111111111111212121212221121122212222212222121221221212122121211121211112221111111111111111111111111111", "positions_angstrom": [[10.484, 3.523, 15.092], [5.722, 7.517, 9.672], [6.332, 1.3, 5.353], [3.427, 1.995, 14.637], [5.314, 8.679, 8.561], [4.929, 1.329, 6.207], [2.742, 10.399, 20.147], [8.299, 3.371, 10.664], [10.367, 0.425, 15.49], [9.841, 3.925, 7.08], [7.022, 2.828, 11.53], [2.661, 9.645, 16.261], [1.031, 3.684, 11.56], [1.359, 10.039, 5.6], [8.41, 9.022, 7.547], [3.289, 8.158, 5.78], [5.456, 6.79, 6.576], [8.717, 4.711, 11.489], [3.045, 9.826, 7.793], [9.927, 9.384, 7.118], [4.507, 6.579, 10.165], [8.284, 3.799, 7.542], [1.543, 1.214, 10.715], [1.35, 10.454, 15.805], [10.483, 0.13, 6.245], [9.316, 6.205, 11.826], [7.74, 1.018, 6.127], [6.879, 6.454, 7.271], [4.402, 2.863, 6.287], [0.426, 1.409, 7.115], [9.446, 2.232, 10.873], [3.821, 6.833, 6.559], [3.861, 0.31, 5.517], [5.614, 0.598, 12.154], [9.09, 3.823, 14.217], [8.003, 7.577, 6.942], [0.567, 2.962, 7.506], [3.082, 6.84, 8.037], [0.544, 2.461, 10.621], [7.867, 2.301, 7.114], [8.279, 9.181, 9.139], [9.19, 0.723, 5.374], [6.716, 6.516, 8.89], [3.444, 5.372, 5.933], [4.472, 10.071, 8.566], [1.948, 3.514, 6.932], [7.78, 9.028, 14.386], [3.978, 0.261, 10.012], [2.856, 9.693, 6.162], [0.417, 6.197, 11.956], [8.552, 6.497, 13.188], [3.437, 5.806, 9.214], [6.517, 8.257, 10.875], [8.55, 10.033, 13.401], [8.104, 3.951, 9.134], [0.556, 2.949, 9.124], [3.469, 4.04, 6.882], [8.962, 7.211, 10.625], [7.447, 10.14, 6.909], [3.272, 8.817, 15.01], [6.581, 1.739, 12.738], [3.508, 2.521, 11.882], [1.603, 5.2, 11.551], [7.37, 5.886, 15.461], [3.98, 4.497, 8.387], [5.157, 0.792, 7.74], [2.128, 5.494, 10.062], [8.642, 9.506, 11.849], [3.112, 1.075, 11.199], [7.414, 4.981, 6.846], [8.127, 8.59, 10.645], [5.923, 2.566, 20.914], [7.777, 6.108, 20.586], [4.239, 2.496, 18.98], [6.7, 7.766, 15.506], [6.348, 1.203, 16.98], [7.772, 7.338, 19.025], [0.01, 4.646, 16.23], [0.889, 7.441, 19.093], [4.737, 6.598, 16.002], [3.196, 3.342, 16.923], [9.794, 2.365, 20.923], [2.539, 9.395, 24.638], [6.036, 7.677, 20.948], [2.537, 2.711, 23.113], [2.521, 3.709, 18.825], [6.037, 7.96, 23.118], [9.522, 8.515, 19.061], [4.288, 6.556, 22.632], [5.938, 5.181, 20.732], [9.539, 9.391, 24.643], [7.787, 9.078, 22.826], [2.537, 1.334, 24.585], [9.535, 7.655, 20.914], [10.269, 2.03, 15.628], [4.29, 0.045, 24.21], [3.566, 6.677, 14.23], [9.611, 3.55, 19.344], [2.538, 6.585, 24.588], [0.788, 9.078, 22.823], [0.79, 6.557, 22.631], [0.564, 4.912, 18.85], [0.787, 3.828, 22.82], [6.038, 2.711, 23.113], [7.789, 0.044, 24.211], [2.535, 4.143, 24.639], [7.786, 6.558, 22.632], [2.476, 7.685, 20.987], [4.286, 1.307, 22.629], [7.788, 5.294, 24.211], [0.79, 1.306, 22.627], [9.538, 2.71, 23.112], [7.814, 4.525, 19.133], [6.039, 4.139, 24.642], [8.035, 9.921, 19.048], [4.287, 5.295, 24.214], [7.789, 1.306, 22.628], [6.15, 8.738, 19.098], [0.788, 5.294, 24.21], [9.538, 6.581, 24.586], [0.921, 1.163, 20.476], [4.288, 3.829, 22.825], [0.946, 2.394, 18.867], [9.538, 7.96, 23.117], [9.56, 5.068, 20.87], [4.291, 9.081, 22.821], [9.538, 1.33, 24.581], [9.79, 7.584, 17.111], [2.539, 7.961, 23.116], [4.374, 1.258, 20.537], [0.789, 0.045, 24.209], [2.948, 0.081, 12.473], [4.275, 6.395, 20.479], [0.338, 9.949, 19.576], [6.037, 9.389, 24.647], [5.454, 7.813, 13.959], [9.538, 4.141, 24.64], [2.532, 2.411, 20.954], [5.946, 3.752, 19.239], [4.15, 7.971, 19.13], [0.797, 6.116, 20.605], [6.039, 1.329, 24.58], [7.788, 3.829, 22.823], [6.035, 6.58, 24.588], [2.597, 5.134, 20.453], [2.538, 5.621, 17.431], [1.295, 3.519, 14.142], [5.53, 10.423, 19.784], [4.519, 5.13, 18.722], [6.111, 2.721, 13.978], [4.786, 1.799, 15.969], [1.742, 6.7, 15.109], [2.975, 3.485, 13.491], [2.413, 8.779, 19.387], [8.572, 2.14, 18.29], [4.351, 4.921, 16.686], [7.379, 4.731, 13.764], [5.298, 0.102, 14.688], [3.692, 0.231, 16.883], [3.899, 4.608, 14.73], [2.794, 5.289, 12.644], [8.005, 0.625, 17.668], [9.285, 10.4, 16.599], [6.362, 8.795, 17.124], [10.019, 10.338, 14.022], [5.903, 5.404, 12.97], [7.908, 1.015, 13.305], [5.753, 3.774, 16.94], [2.171, 8.63, 17.443], [0.897, 6.496, 16.952], [3.48, 7.975, 12.544], [4.49, 9.511, 13.233]]}, "structure_after_r2SCAN": {"cell_angstrom": [10.5, 10.5, 30.0], "elements": "Si Si O O O Si O Si Si O O Si O O Si O O O O O O Si O O Si Si Si Si O O O Si O O O O Si O Si O O O O O Si O O O Si O O Si O Si O O Si O O O Si O Si O O O O O Si O Si O Hf O Hf O O O O O O O O O Hf Hf Hf Hf O O O O O O O Hf Hf Hf O O O O O Hf Hf O O O O Hf O Hf O O O Hf O Hf Hf O Hf O O Hf O O O O Hf Hf Hf O Hf O O O O O Hf O Hf O O O O O O O O O U O Ti Ti O Ti U O O O O Ti O O O O O O O U O U", "tags": "1101001110111000010010110100001001100010000000110111110001011111001110111111111111212121212221121122212222212222121221221212122121211121211112221111111111111111111111111111", "positions_angstrom": [[10.647, 3.091, 15.046], [5.734, 7.521, 9.663], [6.332, 1.3, 5.353], [3.616, 1.568, 14.527], [5.314, 8.679, 8.561], [4.929, 1.329, 6.207], [3.383, 9.508, 20.002], [8.344, 3.291, 10.618], [10.57, 0.067, 15.552], [9.841, 3.925, 7.08], [7.083, 2.693, 11.472], [2.893, 9.172, 16.169], [1.068, 3.561, 11.532], [1.359, 10.039, 5.6], [8.41, 9.022, 7.547], [3.289, 8.158, 5.78], [5.456, 6.79, 6.576], [8.736, 4.579, 11.552], [3.045, 9.826, 7.793], [9.927, 9.384, 7.118], [4.532, 6.568, 10.143], [8.284, 3.799, 7.542], [1.536, 1.083, 10.704], [1.461, 9.858, 15.883], [10.483, 0.13, 6.245], [9.35, 6.083, 11.91], [7.74, 1.018, 6.127], [6.879, 6.454, 7.271], [4.402, 2.863, 6.287], [0.426, 1.409, 7.115], [9.47, 2.136, 10.808], [3.821, 6.833, 6.559], [3.861, 0.31, 5.517], [5.781, 0.32, 11.959], [9.243, 3.3, 14.174], [8.003, 7.577, 6.942], [0.567, 2.962, 7.506], [3.082, 6.84, 8.037], [0.573, 2.361, 10.588], [7.867, 2.301, 7.114], [8.279, 9.181, 9.139], [9.19, 0.723, 5.374], [6.716, 6.516, 8.89], [3.444, 5.372, 5.933], [4.472, 10.071, 8.566], [1.948, 3.514, 6.932], [8.114, 8.857, 14.256], [3.989, 0.179, 9.997], [2.856, 9.693, 6.162], [0.456, 6.014, 12.058], [8.564, 6.306, 13.291], [3.436, 5.804, 9.22], [6.578, 8.207, 10.88], [8.814, 9.926, 13.304], [8.104, 3.951, 9.134], [0.556, 2.949, 9.124], [3.469, 4.04, 6.882], [8.972, 7.067, 10.682], [7.447, 10.14, 6.909], [3.506, 8.444, 14.861], [6.7, 1.465, 12.57], [3.573, 2.262, 11.87], [1.684, 5.054, 11.606], [7.699, 5.348, 15.404], [3.98, 4.497, 8.387], [5.157, 0.792, 7.74], [2.16, 5.481, 10.121], [8.88, 9.391, 11.76], [3.09, 0.854, 11.202], [7.414, 4.981, 6.846], [8.204, 8.497, 10.619], [6.52, 1.659, 20.698], [8.366, 5.242, 20.349], [4.866, 1.719, 18.742], [7.249, 7.345, 15.187], [6.584, 0.578, 16.757], [8.319, 6.514, 18.794], [0.209, 4.288, 16.101], [1.386, 6.54, 18.88], [5.22, 6.125, 15.855], [3.612, 2.777, 16.872], [10.348, 1.4, 20.705], [3.143, 8.406, 24.42], [6.619, 6.788, 20.722], [3.141, 1.722, 22.894], [2.979, 2.742, 18.784], [6.64, 6.97, 22.9], [10.026, 7.712, 18.92], [4.891, 5.567, 22.414], [6.558, 4.257, 20.538], [10.142, 8.402, 24.424], [8.391, 8.089, 22.607], [3.14, 0.346, 24.367], [10.11, 6.676, 20.707], [10.587, 1.673, 15.817], [4.893, -0.944, 23.992], [4.026, 6.251, 14.089], [10.095, 2.621, 19.159], [3.142, 5.596, 24.369], [1.391, 8.089, 22.604], [1.394, 5.568, 22.413], [1.173, 3.907, 18.69], [1.391, 2.839, 22.601], [6.641, 1.722, 22.894], [8.392, -0.945, 23.993], [3.139, 3.154, 24.421], [8.39, 5.569, 22.414], [3.041, 6.744, 20.759], [4.89, 0.318, 22.41], [8.392, 4.306, 23.993], [1.394, 0.317, 22.408], [10.142, 1.721, 22.894], [8.436, 3.817, 18.839], [6.643, 3.15, 24.423], [8.576, 9.075, 19.025], [4.891, 4.306, 23.995], [8.393, 0.317, 22.41], [6.7, 7.866, 18.878], [1.392, 4.305, 23.992], [10.142, 5.592, 24.367], [1.492, 0.224, 20.298], [4.892, 2.84, 22.606], [1.429, 1.401, 18.661], [10.142, 6.971, 22.898], [10.122, 4.088, 20.65], [4.895, 8.092, 22.603], [10.142, 0.341, 24.363], [10.323, 7.125, 16.917], [3.143, 6.972, 22.897], [5.002, 0.404, 20.26], [1.392, -0.944, 23.99], [3.035, -0.265, 12.368], [4.885, 5.51, 20.254], [0.991, 8.982, 19.502], [6.641, 8.4, 24.428], [5.77, 7.569, 13.89], [10.142, 3.152, 24.421], [3.127, 1.508, 20.676], [6.628, 2.87, 19.024], [4.721, 7.161, 18.942], [1.35, 5.175, 20.374], [6.643, 0.34, 24.361], [8.392, 2.84, 22.604], [6.639, 5.591, 24.369], [3.207, 4.229, 20.235], [3.073, 5.167, 17.248], [1.422, 3.067, 14.06], [6.168, 9.722, 19.214], [5.236, 4.444, 18.494], [6.189, 2.398, 13.82], [5.019, 1.383, 15.903], [2.16, 6.249, 14.944], [3.138, 3.107, 13.514], [2.957, 7.932, 19.24], [8.463, 1.389, 18.47], [4.812, 4.501, 16.596], [7.52, 4.26, 13.756], [5.539, -0.263, 14.488], [3.894, -0.205, 16.752], [4.087, 4.194, 14.712], [2.938, 4.987, 12.628], [8.038, -0.18, 17.725], [9.424, 10.039, 16.582], [7.037, 8.232, 16.929], [10.247, 10.268, 13.987], [6.003, 5.117, 13.144], [8.071, 0.848, 13.156], [6.153, 3.171, 16.524], [2.649, 8.022, 17.317], [1.401, 5.956, 16.743], [3.775, 7.63, 12.443], [4.685, 9.21, 13.087]]}, "run_times": ["melt and quench of 2 cells with the learned potential PET-MAD, 64 runs (172 atoms): 2,239 to 7,518 s each on 4 vCPUs (AMD EPYC, Intel Xeon).", "r²SCAN relaxation, 127 runs (172 atoms): 419 to 7,161 s each on 16 vCPUs (AMD EPYC, Intel Xeon).", "HSE06 single point, 3 runs (172 atoms): 728 to 854 s each on 16 vCPUs (AMD EPYC)."]}